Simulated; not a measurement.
{"step": "Ge• + NH₃ → Ge–NH₂ + H", "site": "a dangling bond on Ge, backed by two Ge and one O", "place": "0.3 Å into the Ge from interface 2, the lower (001) face of Ge under Al₂O₃", "stack": "Al₂O₃ on Ge(001)", "series": ["a molecule that passivates one dangling bond and frees an H atom (at H114, a dangling bond on Ge, backed by two Ge and one O) in a stack of Al₂O₃ on Ge(001), by the molecule", "the step X• + NH₃ → X–NH₂ + H (X is the site's own atom), at the dangling bonds in a stack of Al₂O₃ on Ge(001)"], "model": "The clean cell has 242 atoms and is 11.4 × 11.4 Å in the plane. It repeats 17 Å of Ge and 13 Å of amorphous Al₂O₃, with no vacuum. The cell is a periodic stack of 17 Å of Ge(001), at its own r²SCAN lattice in the plane, and 13 Å of amorphous Al₂O₃, of about 3.1 g/cm³. The channel's two faces have 25 Ge–O and 4 Ge–H bonds, and 2 Ge–Ge between their own atoms. The film has just enough oxygen to close every shell. The learned potentials NEP89 and PET-MAD melted the film and cooled it over about 140 ps, with restraints that kept the faces' chosen bonds, the layers and a small dipole, and kept it from crystallising. It was chosen from several such quenches for a clean gap and a weak field in the channel, in r²SCAN. r²SCAN made and undid 12 defects in it, to let it settle, and relaxed its atoms and its period. A real interface has many local structures, and this is only one model. ", "method": "Plane-wave PAW DFT in our DFT code, with waves that fade out about a cutoff of 510 eV and end at 561, the one k-point (¼, ¼, ¼) and 0.01 eV of Gaussian smearing. A model of springs sketched routes for this step, with its possible partners and the sides from which they meet. PET-MAD and another learned potential followed those, and proposed 7 routes. The meta-GGA r²SCAN took a single point at each one's top, and relaxed the ends of each, with all atoms free in a fixed lattice. It ran a climbing-image nudged elastic band of five inner images on 1 of them. The screened hybrid HSE06 then relaxed that route's ends and band again. The values in the double range-separated hybrid HISS and the long-range corrected hybrid LC-ωPBE are single points on HSE06's structures. The values in r²SCAN+rVV10 and the GGA RPBE are single points on r²SCAN's structures. The periodic images of each stage's fitted dipole are removed by this study's own model of layered dielectrics. Every functional's start, top and end were solved with a search for lower electronic states. This is one step at one site of one model, and another mechanism can be lower. The energies have no vibrations, tunnelling or temperature.", "known_errors": "Against 10 measured activation energies of H₂'s reaction with dangling bonds and of the H's loss, with zero-point terms, HSE06 was 0.35 eV off on average (16% of their size). That missed our marks, but beat predicting no change between like cases. The others' mean misses were: HISS 0.36 eV (17%), r²SCAN 0.39 eV (18%). At the Si and Ge of a channel, its barriers counted from H₂ in the gas were on average 0.33 eV too low (21%), and its energies to free an H atom 0.48 eV too high (18%). Some of the measured barriers count from H₂ dissolved in the oxide, which could move that first error by 0.1 eV (6%) either way. Those are all in Si, SiGe, SiC or SiO₂, and no other material's, passivant's or step's energy was checked. In 162 cases drawn at random, a wider search from another seed found a top over 0.1 eV lower in r²SCAN for 11, by up to 1.05 eV (65% of its barrier). In 124 cases, VASP's r²SCAN barrier on the same structures differed by 0.01 eV on average (0.9%). A site alone was relaxed once from the clean stack's structure, with no search for lower forms. ", "notes": ["In HSE06 and r²SCAN the step between the relaxed ends differs from its name, as Ge4–Ge15 also breaks and Ge4–N243 is bonded at both ends.", "In HSE06 and r²SCAN the H that is given off ends bonded to O181, and not as a free atom.", "In HSE06, HISS, r²SCAN, r²SCAN+rVV10 and RPBE the start has an electron in the stack's own bands, or on atoms further from the site. Its energy then may depend on this thin cell, so no barrier or reaction energy uses it.", "In HSE06, HISS, LC-ωPBE, r²SCAN, r²SCAN+rVV10 and RPBE the top has an electron in the stack's own bands, or on atoms further from the site. Its energy then may depend on this thin cell, so no barrier or reaction energy uses it.", "In LC-ωPBE the start has spin or a change of bonds elsewhere in the stack. Its energy then depends on this thin cell, so no barrier or reaction energy uses it."], "conventions": "The reaction energy is the end's less the start's. Each is this route's own local minimum, with the reactants or the products side by side, and their lowest form can lie well under it. Atoms keep their numbers in the clean stack, but for added ones and the site's own H, which follow those, and z runs across the layers. Each near atom is given in one periodic image, so a bond may cross the cell's edge. An IAO charge is an atom's charge in our DFT code's intrinsic atomic orbitals.", "bonds_in_HSE06": {"broken": ["Ge4–Ge15", "N243–H246"], "formed": ["O121–Al218", "O181–H246", "Al184–N243"]}, "eV over the neutral dangling bond alone and NH₃ in the gas": {"end": {"HSE06": 0.7, "HISS": 0.64, "LC-ωPBE": 0.72, "r²SCAN": 0.47, "r²SCAN+rVV10": 0.17, "RPBE": 1.47}}, "paths": {"HSE06": {"distance_along_it_angstrom": [0.0, 1.03, 1.91, 2.96, 4.11, 5.19, 6.06], "uncorrected_energy_eV": [0.0, 0.07, 0.48, 0.74, 0.84, 1.02, 0.84], "lengths_angstrom": {"Ge4–Ge15": [2.45, 2.44, 2.46, 2.5, 2.56, 2.72, 2.9], "O121–Al218": [2.68, 2.29, 2.1, 2.0, 1.96, 1.96, 1.96], "O181–H246": [1.6, 1.65, 1.03, 0.97, 0.97, 0.97, 0.98], "Al184–N243": [3.87, 3.81, 3.62, 3.25, 2.95, 2.59, 2.18], "N243–H246": [1.05, 1.05, 1.62, 2.36, 3.23, 3.71, 3.91]}}, "r²SCAN": {"distance_along_it_angstrom": [0.0, 1.03, 1.98, 3.1, 4.14, 5.2, 6.05], "uncorrected_energy_eV": [0.0, 0.07, 0.48, 0.71, 0.77, 0.91, 0.76], "lengths_angstrom": {"Ge4–Ge15": [2.46, 2.45, 2.46, 2.51, 2.57, 2.73, 2.92], "O121–Al218": [2.68, 2.31, 2.08, 1.98, 1.96, 1.95, 1.96], "O181–H246": [1.62, 1.68, 1.03, 0.97, 0.97, 0.97, 0.98], "Al184–N243": [3.84, 3.77, 3.56, 3.19, 2.94, 2.56, 2.18], "N243–H246": [1.05, 1.05, 1.68, 2.5, 3.27, 3.74, 3.91]}}}, "hydrogen's_vibrations_in_r²SCAN": {"moving_atoms_with_all_others_held": ["H246"], "harmonic_modes_per_cm": {"start": [1224, 1458, 2694], "top": [382, 977, 3410], "end": [500, 1013, 3302]}, "note": "The top's unstable mode needs atoms that are held here, so it isn't among these, and the top's zero-point term keeps a mode too many.", "zero_point_energy_to_add_eV": {"barrier": {"H": -0.038, "D": -0.027}, "reverse_barrier": {"H": -0.003, "D": -0.002}, "reaction_energy": {"H": -0.035, "D": -0.025}}}, "electrons_in_HSE06": {"gap of Ge, eV": 0.67, "start": {"iao_charges": {"N243": -0.64, "H244": 0.34, "H245": 0.32, "H246": 0.32, "Ge4": 0.8}, "hirshfeld_spins": {"Ge1": 0.15, "Ge10": 0.09, "Ge19": 0.07, "Ge9": 0.06}}, "top": {"iao_charges": {"N243": -0.81, "H244": 0.29, "H245": 0.3, "H246": 0.38, "Ge4": 0.79}, "hirshfeld_spins": {"Ge4": 0.14, "Ge15": 0.07, "Ge20": 0.04, "Ge10": 0.03}}, "end": {"iao_charges": {"N243": -0.78, "H244": 0.28, "H245": 0.3, "H246": 0.38, "Ge4": 0.71}, "hirshfeld_spins": {"Ge4": 0.3, "Ge15": 0.15, "N243": 0.07, "Ge20": 0.05}, "localised orbitals over the valence edge of Ge": [{"eV": -0.04, "spin": "up", "filling": 1.0, "largest_shares": {"Ge15": 0.18, "Ge4": 0.16, "Ge20": 0.06, "Ge23": 0.04}}, {"eV": 0.8, "spin": "down", "filling": 0.0, "largest_shares": {"Ge4": 0.15, "Ge15": 0.09, "Ge20": 0.04, "Ge10": 0.03}}]}}, "ends_in_HSE06": {"start": [{"atom": "N243", "bonds_angstrom": {"H244": 1.013, "H245": 1.024, "H246": 1.049, "Ge4": 1.882}, "bond_angles_degrees": [106.8, 107.2, 107.2, 108.5, 112.6, 114.2]}, {"atom": "H244", "bonds_angstrom": {"N243": 1.013}}, {"atom": "H245", "bonds_angstrom": {"N243": 1.024}}, {"atom": "H246", "bonds_angstrom": {"N243": 1.049}}, {"atom": "Ge4", "bonds_angstrom": {"O110": 1.785, "N243": 1.882, "Ge10": 2.433, "Ge15": 2.452}, "bond_angles_degrees": [85.9, 103.6, 109.9, 115.9, 119.2, 119.8]}], "end": [{"atom": "N243", "bonds_angstrom": {"H244": 1.014, "H245": 1.015, "Ge4": 1.907, "Al184": 2.184}, "bond_angles_degrees": [94.8, 96.5, 103.9, 106.9, 107.5, 143.3]}, {"atom": "H244", "bonds_angstrom": {"N243": 1.014}}, {"atom": "H245", "bonds_angstrom": {"N243": 1.015}}, {"atom": "H246", "bonds_angstrom": {"O181": 0.976}}, {"atom": "Ge4", "bonds_angstrom": {"O110": 1.811, "N243": 1.907, "Ge10": 2.558}, "bond_angles_degrees": [90.6, 98.4, 116.4]}]}, "near_atoms_in_HSE06_angstrom": {"start": {"H246": [-0.19, 0.76, -0.53], "O181": [-0.7, -0.76, -0.56], "Al218": [-2.25, -0.12, -0.9], "Al239": [0.52, -1.73, -1.28], "Ge15": [1.08, 0.59, 2.49], "O117": [2.08, -0.99, -0.63], "Ge4": [0.25, 2.5, 1.19], "O173": [-2.57, 1.34, -0.04], "O121": [-0.9, 0.95, -2.94], "Ge7": [2.62, -0.67, 1.11], "O215": [2.09, 1.37, -2.32], "Al148": [3.14, 0.08, -1.64], "Al195": [0.62, 1.4, -3.55], "N243": [0.02, 1.78, -0.54], "O110": [1.49, 3.54, 0.45], "H244": [-0.7, 2.23, -1.09], "Al136": [-2.54, 1.51, -3.15], "Al159": [-3.7, 2.51, -0.49], "Ge10": [-1.64, 3.52, 2.33], "H245": [0.91, 1.89, -1.03], "O190": [0.81, 3.15, -3.43], "Al201": [2.63, 3.06, -2.89], "O204": [-2.05, 3.32, -2.98], "O108": [-1.82, -4.73, -0.26], "O111": [-3.17, 4.16, -0.47], "Al184": [-0.63, 4.21, -3.48], "Ge5": [2.69, 4.7, 1.1], "Ge1": [-2.7, 5.23, 0.84], "Al191": [-3.67, 4.18, -2.76], "O166": [-0.11, -5.65, -2.72], "O149": [-3.05, -5.52, -2.89]}, "top, those over 0.1 Å from the start": {"H246": [0.0, 0.0, 0.0], "O181": [-0.44, -0.68, -0.54], "Al218": [-1.97, 0.07, -1.2], "Al239": [0.7, -1.85, -1.29], "Ge15": [0.92, 0.66, 2.2], "O117": [2.2, -1.15, -0.59], "Ge4": [0.12, 2.69, 0.6], "O173": [-2.4, 1.39, -0.16], "O121": [-0.97, 0.96, -2.62], "O215": [2.07, 1.33, -2.2], "Al195": [0.6, 1.35, -3.29], "N243": [-0.44, 3.56, -0.93], "O110": [1.8, 3.29, 0.39], "H244": [-1.43, 3.76, -0.91], "Ge10": [-1.49, 3.54, 2.31], "H245": [0.07, 4.44, -0.98], "O204": [-2.13, 3.32, -3.16], "O108": [-1.89, -4.82, -0.1], "O111": [-3.29, 4.13, -0.37], "Ge5": [2.75, 4.64, 1.03], "Ge1": [-2.8, 5.17, 0.95]}, "end, those over 0.1 Å from the start": {"H246": [0.01, 0.1, -0.12], "O181": [-0.46, -0.65, -0.52], "Al218": [-1.99, 0.07, -1.19], "Al239": [0.67, -1.84, -1.28], "Ge15": [0.88, 0.68, 2.23], "O117": [2.17, -1.16, -0.58], "Ge4": [0.04, 2.65, 0.27], "O173": [-2.44, 1.41, -0.17], "O121": [-0.97, 0.99, -2.6], "O215": [2.06, 1.31, -2.21], "Al195": [0.58, 1.35, -3.31], "N243": [-0.57, 3.84, -1.08], "O110": [1.7, 3.36, 0.17], "H244": [-1.56, 4.01, -0.92], "Al136": [-2.62, 1.55, -3.21], "Ge10": [-1.43, 3.49, 2.2], "H245": [-0.09, 4.71, -0.88], "O204": [-2.18, 3.31, -3.17], "O108": [-1.92, -4.83, -0.07], "O111": [-3.37, 4.14, -0.32], "Al184": [-0.63, 4.16, -3.24], "Ge5": [2.69, 4.6, 0.95], "Ge1": [-2.83, 5.16, 0.98], "Al191": [-3.75, 4.18, -2.88], "O166": [-0.11, -5.55, -2.77], "O149": [-3.05, -5.54, -2.78]}}, "other_routes_in_r²SCAN": ["Its end relaxed to quite another structure."], "run_times": ["r²SCAN relaxation in our DFT code (242 atoms): 102 s on 16 vCPUs (AMD EPYC).", "r²SCAN single point with a search for lower states in our DFT code, 2 runs (241 to 242 atoms): 150 to 388 s each on 16 vCPUs (AMD EPYC, Intel Xeon 6975P-C).", "sketches of the reaction's routes from a model of springs: 4 s on 2 vCPUs (AMD EPYC).", "searches for saddles and their ends with a learned potential, and not DFT (245 atoms): 89 s on one shared H100.", "r²SCAN single point in our DFT code, 7 runs (245 atoms): 133 to 443 s each on 16 vCPUs (AMD EPYC, Intel Xeon).", "r²SCAN relaxation of a reaction's end in our DFT code, 16 runs (241 to 245 atoms): 243 to 2,477 s each on 16 vCPUs (AMD EPYC, Intel Xeon).", "search of the reaction's routes with the learned potential PET-MAD (245 atoms): 992 s on 16 vCPUs (AMD EPYC).", "r²SCAN elastic band in our DFT code (245 atoms): 2,786 s on 32 vCPUs (Intel Xeon).", "r²SCAN single point with a search for lower states in our DFT code, 3 runs (245 atoms): 17 to 18 s each on one H100.", "HSE06 single point with a search for lower states in our DFT code, 6 runs (242 to 245 atoms): 47 to 62 s each on one H100.", "HSE06 relaxation in our DFT code (242 atoms): 231 s on 32 vCPUs (AMD EPYC).", "HSE06 relaxation of a reaction's end in our DFT code, 3 runs (241 to 245 atoms): 26 to 30 s each on one H100.", "HSE06 elastic band in our DFT code (245 atoms): 391 s on one H100.", "HSE06 single point with a search for lower states in our DFT code (241 atoms): 1,508 s on 32 vCPUs (Intel Xeon).", "HISS single point with a search for lower states in our DFT code, 4 runs (241 to 245 atoms): 60 to 74 s each on one H100.", "HISS single point with a search for lower states in our DFT code (242 atoms): 83 s on one H200.", "RPBE single point with a search for lower states in our DFT code, 3 runs (245 atoms): 15 to 19 s each on one H100.", "RPBE single point with a search for lower states in our DFT code, 2 runs (241 to 242 atoms): 232 to 279 s each on 16 vCPUs (Intel Xeon).", "r²SCAN+rVV10 single point with a search for lower states in our DFT code, 3 runs (245 atoms): 18 to 25 s each on one H100.", "r²SCAN+rVV10 single point with a search for lower states in our DFT code, 2 runs (241 to 242 atoms): 265 to 487 s each on 16 vCPUs (Intel Xeon, Intel Xeon 6975P-C).", "LC-ωPBE single point with a search for lower states in our DFT code, 4 runs (241 to 245 atoms): 110 to 144 s each on one H100.", "LC-ωPBE single point with a search for lower states in our DFT code (242 atoms): 7,113 s on 32 vCPUs (Intel Xeon).", "r²SCAN displacements of hydrogen in our DFT code, 3 runs (245 atoms): 628 to 1,698 s each on 16 vCPUs (AMD EPYC, Intel Xeon, Intel Xeon Platinum 8375C)."]}